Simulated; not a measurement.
{"formula": "La2PdPt3Si4", "space_group": "P-4m2", "property": "relaxed structure and formation energy", "method": {"name": "r²SCAN", "program": "dft", "known_error": "On alloys and other crystals with few anions or none in our tests, it missed measured formation enthalpies by 0.05 eV per atom and volumes by 1.5% on average. Its competing phases and elements may have used any of our builds. Put on one zero, their energies agreed within 0.13 meV per atom in nine of ten, but about one magnetic run in fifty ended in another state."}, "notes": ["A learned potential took the relaxation's first steps, and DFT finished it. No distortion of lower symmetry was looked for, except any that an order of spins or orbitals brings, so the crystal may be unstable against one.", "The values with spin–orbit coupling rest on a further run, with no atom moved. All the others leave it out.", "The hull is built from a list of measured and predicted phases of these elements, in the same method. Most of those were relaxed by a learned potential and then loosely by DFT, which in a few left the potential's cell as it was.", "In our tests the cohesive energies of 22 transition metals missed by 0.4 eV per atom on average, and a compound carries its elements' errors in proportion.", "The states at the Fermi level are averaged over about 0.1 eV.", "A label such as Pt1 counts that element's sites, in the structure's order.", "The formation energy is relative to double hcp La, fcc Pd (ferromagnetic in r²SCAN, unlike the real metal; the moments lower that metal by about 10 meV per Pd atom), fcc Pt and diamond Si.", "Our list of phases has no other structure of this formula, so none was compared."], "values": {"formation_energy_eV_per_atom": -1.155, "energy_above_hull_meV_per_atom": 0, "cohesive_energy_eV_per_atom": 5.92, "band_gap_eV": 0.0, "states_at_fermi_level_per_eV_per_atom": 0.49, "unenhanced_sommerfeld_coefficient_mJ_per_K2_per_mol_of_atoms": 1.15, "density_g_per_cm3": 9.82, "volume_Å3_per_atom": 18.3, "magnetic_order": "none", "formation_energy_with_spin_orbit_eV_per_atom": -1.149, "band_gap_with_spin_orbit_eV": 0.0, "states_at_fermi_level_with_spin_orbit_per_eV_per_atom": 0.49, "dimensions_of_bonding": 3, "is_polar": false, "nearest_neighbours_Å": {"Pt–Si": 2.46, "Pd–Si": 2.5, "La–Si": 3.23}, "neighbours": {"La": "8 Si (4 at 3.23 and 4 at 3.29 Å), 6 Pt (4 at 3.28 and 2 at 3.32 Å) and 2 Pd at 3.32 Å [1 more Si at 3.79 Å]", "Pd": "4 Si at 2.50 Å, 4 Pt at 3.05 Å and 4 La at 3.32 Å", "Pt1": "4 Si at 2.50 Å, 4 Pd at 3.05 Å and 4 La at 3.32 Å", "Pt2": "5 Si (4 at 2.46 and 1 at 2.48 Å) and 4 La at 3.28 Å", "Si1 and Si2": "4 Pt at 2.46 Å, 4 Si at 3.05 Å and 4 La at 3.23 Å", "Si3": "3 Pt (1 at 2.48 and 2 at 2.50 Å), 2 Pd at 2.50 Å and 4 La at 3.29 Å [1 more La at 3.79 Å]"}, "shortest_distances_of_other_pairs_Å": {"Pt–Pt": 3.85}, "lowest_mixture_of_other_formulas": [{"formula": "LaPt2Si2", "space_group": "P4/nmm", "share_of_atoms": 0.5, "formation_energy_eV_per_atom": -1.189, "structure_is_from": "the Materials Project"}, {"formula": "LaPdPtSi2", "space_group": "P4/nmm", "share_of_atoms": 0.5, "formation_energy_eV_per_atom": -1.105, "structure_is_by_analogy": true}], "energy_above_that_mixture_meV_per_atom": -8}, "structure": {"cell": {"a": 4.307, "c": 9.862}, "sites": [["La", "2g", 0, 0.5, 0.2558], ["Pd", "1a", 0, 0, 0], ["Pt", "1b", 0.5, 0.5, 0], ["Pt", "2g", 0, 0.5, 0.6197], ["Si", "1c", 0.5, 0.5, 0.5], ["Si", "1d", 0, 0, 0.5], ["Si", "2g", 0, 0.5, 0.8713]], "relaxed_in": "r²SCAN", "before_relaxation": {"source": "a calculated one from the Alexandria database", "space_group": "P-4m2", "cell": {"a": 4.317, "c": 9.905}, "sites": [["La", "2g", 0, 0.5, 0.2548], ["Pd", "1a", 0, 0, 0], ["Pt", "1b", 0.5, 0.5, 0], ["Pt", "2g", 0, 0.5, 0.6201], ["Si", "1c", 0.5, 0.5, 0.5], ["Si", "1d", 0, 0, 0.5], ["Si", "2g", 0, 0.5, 0.8698]]}}, "notes_on_the_results": {"notes": ["The relaxed crystal is itself among the listed phases, one from Alexandria.", "No lower state came from starting with parallel spins."]}, "run_times": {"relaxation_and_ground_state": ["The learned potential PET-MAD, first guess at the structure, which DFT may not use (10 atoms): 11 s on 4 vCPUs (AMD EPYC).", "r²SCAN single point, 5 runs (10 atoms): from 10 s (192 k-points, light settings) to 23 s (486 k-points) on 4 vCPUs (AMD EPYC), summing to 88 s.", "r²SCAN relaxation (10 atoms, 196 k-points, 5 steps): 26 s on 4 vCPUs (AMD EPYC).", "r²SCAN relaxation (10 atoms, 486 k-points, 3 steps): 13 s on 16 vCPUs (AMD EPYC).", "r²SCAN single point with band energies (10 atoms, 256 k-points, bands at 126 k-points): 15 s on 16 vCPUs (AMD EPYC).", "r²SCAN single point with density of states (10 atoms, 147 k-points, 1,176-point k-mesh for the density of states): 24 s on 4 vCPUs (AMD EPYC).", "r²SCAN+SOC single point with density of states (10 atoms, 147 k-points, 1,176-point k-mesh for the density of states): 38 s on 16 vCPUs (AMD EPYC).", "Together these used 28 vCPU-minutes."]}}